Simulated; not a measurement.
{"material": "a (111) superlattice of rock-salt MgO and BeO, with 5 and 1 planes of cations in turn, stress-free", "wanted": "its energy against competing phases", "series": ["a (hkl) superlattice of rock-salt MgO and BeO, with 5 and 1 planes of cations in turn, stress-free: the layers' plane changes", "a (111) superlattice of rock-salt MgO and BeO, stress-free: the number of planes of each changes"], "method": "Plane-wave PAW DFT in VASP 6.6.1 (a patched build, r10), at 0 K and without spin, in a neutral periodic cell, Mg₂₀Be₄O₂₄. It has a cutoff of 600 eV, mostly the GW potentials, a correction for Pulay stress, and 36 k-points, moved a quarter of a step off Γ. The learned potential PET-MAD searched for distortions from 34 shaken starts, and PBEsol relaxed its lowest minimum. Each functional relaxed the atoms and the lattice itself, and went on downhill wherever a vibration at Γ was unstable, alone or with a strain, whose stiffness was taken from the learned potential. So only distortions with this cell's period were tried. PBEsol then relaxed the cell again from the lowest minimum of at least eight more searches, each four times as long as the first and from another seed. None ended in another form of this phase that was clearly lower. Lower forms may remain. Each other phase has its own search and relaxations, in a cell and on a k-mesh of its own. The wurtzite cell had no test of its vibrations in DFT. HSE06's energies are for the r²SCAN+rVV10 structures, as PBEsol's on a fine k-mesh plus the hybrid's change from it on a coarse one.", "definitions": "A formula unit is that of the undoped host, MgO, with its share of any added or missing atoms. Energies have no zero-point or thermal part, and no surfaces. A cell's framework is the bonds of the cations on Mg's sites, up to 1.3 times each one's mean length. The cell counts as its phase while it keeps most of the ideal framework's bonds, gains few others, and keeps roughly its shape, so it may be tilted, distorted, or rebuilt around a dopant. Coordinations are Hoppe's effective ones. Wurtzite includes its flattened form, in which each atom has five bonds. Other compounds of these elements, which weren't tried, may lie lower.", "known_errors": ["Against measurements, where the first method is judged by marks that were set beforehand.", "Whether (Be,Mg)O films grow as rock salt or as wurtzite, in r²SCAN+rVV10, PBEsol, the LDA and HSE06: it's right in 2, 2, 2 and 2 of 2 (mark 100%). That passes.", "No superlattice has a check against measurements.", "No energy of splitting has a check against measurements.", "In four cases, finer k-meshes moved these energies by up to 1.5 meV per formula unit (6% of that difference), and HSE06's by up to 4 meV (1% of that one).", "The learned potential slightly favours polar forms. Of the first 135 cells that were searched again from another seed, two ended lower, by 1 and 4 meV per formula unit. "], "a_formula_unit_could_split_into": {"rock-salt MgO": 0.833, "wurtzite BeO": 0.167}, "its energy over the compounds into which it could split, in meV per formula unit": {"r²SCAN+rVV10": 148.1, "PBEsol": 143.1, "LDA": 148.2, "HSE06": 147.5, "methods_agree_on_the_sign": "yes"}, "each_phase_in_r²SCAN+rVV10": {"rock-salt": {"space_group": "C2/m", "a_b_c_A": [4.294, 3.912, 4.256], "volume_per_formula_unit_A3": 17.84, "mean_bond_A_and_coordination": {"Mg": [2.083, 6.0], "Be": [1.68, 3.6]}, "framework's_bonds": {"ideal": 144, "lost": 8, "new": 0}, "largest_shift_from_an_ideal_site_A": 0.88, "HSE06_gap_eV": 6.78}, "rock-salt MgO": {"space_group": "Fm-3m", "a_b_c_A": [4.187, 4.187, 4.187], "volume_per_formula_unit_A3": 18.35, "mean_bond_A_and_coordination": {"Mg": [2.093, 6.0]}, "framework's_bonds": {"ideal": 48, "lost": 0, "new": 0}, "largest_shift_from_an_ideal_site_A": 0.0, "HSE06_gap_eV": 6.66}, "wurtzite BeO": {"space_group": "P6_3mc", "a_b_c_A": [2.691, 2.691, 4.37], "volume_per_formula_unit_A3": 13.7, "mean_bond_A_and_coordination": {"Be": [1.645, 4.0]}, "framework's_bonds": {"ideal": 16, "lost": 0, "new": 0}, "largest_shift_from_an_ideal_site_A": 0.03, "HSE06_gap_eV": 9.6}}, "run_times": ["a search with the learned potential PET-MAD, 3 runs (8 to 48 atoms): 26 to 184 s each on 16 vCPUs (AMD EPYC).", "PBEsol relaxation in VASP, 4 runs (48 atoms): 229 to 409 s each on 32 vCPUs (AMD EPYC, Intel Xeon).", "PBEsol forces on displaced atoms in VASP, 39 runs (48 atoms): 275 to 753 s each on 32 vCPUs (AMD EPYC, Intel Xeon).", "r²SCAN+rVV10 relaxation in VASP (48 atoms): 1,250 s on 32 vCPUs (Intel Xeon).", "PBEsol permittivity and Born charges by perturbation theory in VASP, 2 runs (48 atoms): 1,559 to 3,330 s each on 32 vCPUs (AMD EPYC, Intel Xeon).", "r²SCAN+rVV10 forces on displaced atoms in VASP, 11 runs (48 atoms): 668 to 1,213 s each on 32 vCPUs (AMD EPYC, Intel Xeon).", "r²SCAN+rVV10 relaxation under constant forces in VASP (48 atoms): 1,083 s on 32 vCPUs (AMD EPYC).", "PBEsol relaxation under constant forces in VASP (48 atoms): 376 s on 32 vCPUs (AMD EPYC).", "LDA relaxation in VASP (48 atoms): 291 s on 32 vCPUs (Intel Xeon).", "LDA forces on displaced atoms in VASP, 7 runs (48 atoms): 240 to 367 s each on 32 vCPUs (AMD EPYC, Intel Xeon).", "LDA permittivity and Born charges by perturbation theory in VASP (48 atoms): 2,248 s on 32 vCPUs (AMD EPYC).", "LDA relaxation under constant forces in VASP (48 atoms): 507 s on 32 vCPUs (AMD EPYC).", "a search with the learned potential PET-MAD, 8 runs (48 atoms): 238 to 333 s each on 32 vCPUs (AMD EPYC).", "r²SCAN+rVV10 levels on a fine mesh in VASP (48 atoms): 224 s on 32 vCPUs (AMD EPYC).", "PBEsol levels on a fine mesh in VASP, 2 runs (48 atoms): 142 to 211 s each on 32 vCPUs (AMD EPYC).", "LDA levels on a fine mesh in VASP (48 atoms): 162 s on 32 vCPUs (AMD EPYC).", "HSE06 single point in VASP, 3 runs (8 to 48 atoms): 30 to 576 s each on 32 vCPUs (AMD EPYC).", "dielectric-dependent hybrid single point in VASP (48 atoms): 451 s on 32 vCPUs (Intel Xeon).", "PBEsol relaxation in VASP, 4 runs (8 to 16 atoms): 9 to 29 s each on 16 vCPUs (AMD EPYC, Intel Xeon).", "PBEsol forces on displaced atoms in VASP (16 atoms): 86 s on 16 vCPUs (AMD EPYC).", "r²SCAN+rVV10 relaxation in VASP, 2 runs (8 to 16 atoms): 57 to 439 s each on 16 vCPUs (AMD EPYC, Intel Xeon).", "PBEsol permittivity and Born charges by perturbation theory in VASP (16 atoms): 111 s on 16 vCPUs (Intel Xeon).", "r²SCAN+rVV10 forces on displaced atoms in VASP (16 atoms): 383 s on 16 vCPUs (AMD EPYC).", "LDA relaxation in VASP, 2 runs (8 to 16 atoms): 5 to 36 s each on 16 vCPUs (Intel Xeon).", "LDA forces on displaced atoms in VASP (16 atoms): 42 s on 16 vCPUs (AMD EPYC).", "PBEsol levels on a fine mesh in VASP, 2 runs (8 to 16 atoms): 25 to 38 s each on 16 vCPUs (AMD EPYC, Intel Xeon)."]}